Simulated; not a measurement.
{"formula": "Ca7H12Cl2", "space_group": "P-6", "property": "effective masses", "method": {"name": "r²SCAN without spin–orbit coupling or phonons, as the bare bands' conductivity masses, averaged over each edge's carriers at 300 K", "program": "The DFT code and BoltzTraP2 26.3.1"}, "notes": ["A carrier's mass is the harmonic mean over directions.", "The distance to the next band is the least at one k-point, among the states within 0.1 eV of the edge.", "The remaining notes are on the crystal's structure and ground state.", "The gap in r²SCAN is typically 20 to 30% too narrow, by our tests."], "caution": "Some of these results are doubtful; see the notes after them.", "structure": {"cell": {"a": 9.296, "c": 3.664}, "sites": [["Ca", "1a", 0, 0, 0], ["Ca", "3j", 0.4112, 0.1054, 0], ["Ca", "3k", 0.1149, 0.7181, 0.5], ["H", "3j", 0.1174, 0.2752, 0], ["H", "3j", 0.4232, 0.3647, 0], ["H", "3k", 0.0476, 0.4386, 0.5], ["H", "3k", 0.2152, 0.1144, 0.5], ["Cl", "1c", "1/3", "2/3", 0], ["Cl", "1f", "2/3", "1/3", 0.5]], "relaxed_in": "r²SCAN", "starting_structure": "a calculated one from the Materials Project"}, "values": {"electron_mass_mₑ": 3.9, "electron_masses_by_direction_mₑ": {"in the ab plane": 5.3, "along c": 2.6}, "electron_density_of_states_mass_mₑ": 5.5, "effective_density_of_conduction_states_at_300_K_per_cm3": 3.3e+20, "conduction_bottom_at": "H", "distance_to_the_next_conduction_band_eV": 0.08, "hole_mass_mₑ": 5.2, "hole_masses_by_direction_mₑ": {"in the ab plane": 47, "along c": 1.9}, "hole_density_of_states_mass_mₑ": 11, "effective_density_of_valence_states_at_300_K_per_cm3": 8.8e+20, "valence_top_at": "M", "distance_to_the_next_valence_band_eV": 0.0}, "ground_state": {"method": "r²SCAN", "program": "dft", "energy_above_hull_meV_per_atom": 0, "magnetic_order": "none"}, "notes_on_the_results": {"on_the_method": {"known_error": "We have no test on bands as narrow as its electrons' and holes', whose masses depend strongly on the functional, and whose real carriers often hop as small polarons."}}, "run_times": {"this_property": ["r²SCAN single point with band energies, 5 runs (21 atoms, 63 k-points): from 7 s (bands at 30 k-points) to 22 s (bands at 320 k-points) on 16 vCPUs (AMD EPYC), summing to 79 s.", "r²SCAN single point with band energies (21 atoms, 63 k-points, bands at 1 k-point): 7 s on 4 vCPUs (AMD EPYC).", "BoltzTraP2, band interpolation and Boltzmann transport (21 atoms, 9 bands, 389 irreducible k-points): 5 s on 4 vCPUs (Intel Xeon).", "Together these used 22 vCPU-minutes."]}}